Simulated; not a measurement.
{"title": "Infrared bands before and after a step. Co-reactant's ligand exchange, on amorphous InGaZnO₄ with 6.9 OH per nm²: first SiH₂(NEt₂)₂ binds at O–H and loses NEt₂ as HNEt₂; and in this step H₂O replaces the grafted group's NEt₂ with OH, releasing HNEt₂", "sort": "co-reactant's ligand exchange", "process": "Steps of this sort occur in a co-reactant's half-cycle of atomic layer deposition. These molecules and this surface are one of many combinations that were calculated for comparison, and need not be a working process.", "equation": "O–SiH₂(NEt₂)* + H₂O → O–SiH₂(OH)* + HNEt₂", "notation": "A star marks what is bound to the surface. The atoms before a grafted atom count the surface's hydrogens that its ligands have taken, and it may be bonded to more. NEt₂ is diethylamido.", "surface": "amorphous InGaZnO₄ with 6.9 OH per nm², carrying the product of O–H* + SiH₂(NEt₂)₂ → O–SiH₂(NEt₂)* + HNEt₂. Its Si atom is bonded to one O of the face's own", "molecules": ["SiH₂(NEt₂)₂, bis(diethylamino)silane (BDEAS)", "H₂O, water", "HNEt₂, diethylamine"], "series": [{"series": "on several surfaces: first SiH₂(NEt₂)₂ binds at X–H and loses NEt₂ as HNEt₂; and in this step H₂O replaces the grafted group's NEt₂ with OH, releasing HNEt₂", "what_changes": "the surface", "here": "amorphous InGaZnO₄ with 6.9 OH per nm²"}, {"series": "on amorphous InGaZnO₄ with 6.9 OH per nm²: first SiH₂L₂ binds at O–H and loses L as HL; and in this step H₂O replaces the grafted group's L with OH, releasing HL", "what_changes": "the ligand L", "here": "NEt₂"}], "method": {"structures": "The slab was cut from a glass that the learned potential PET-MAD-S 1.6 quenched from the melt, and that r²SCAN+rVV10 relaxed to zero stress. Its lower part is held, and carries three split water molecules. That potential placed the water, and annealed the slab, and r²SCAN+rVV10 then chose among several forms. This is one patch of 1.2 nm² of one glass, whose sites differ from each other and from other patches'. A learned potential (or in a few steps a rule) proposed the step's product, and r²SCAN+rVV10 in our DFT code relaxed it and the surface before the step. Lower forms may exist. The periodic cell is 10.83 by 10.76 Å at 88°, with about 10 Å of vacuum along z. For this record each method relaxed all but the 49 held atoms again, in that same cell, by our quasi-Newton optimiser on VASP's forces, to 0.015 eV/Å unless a doubt says otherwise.", "dft": "Plane-wave PAW DFT in VASP 6.6.1, with a cutoff of 520 eV, the Γ point alone, Gaussian smearing of 0.01 eV, a dipole correction, and no spin unless a note says so. A value is r²SCAN+rVV10's unless it names another method.", "vibrations": "Each method's force constants are from central differences of its forces, at ±0.03 Å, or ±0.015 Å for an H on C, N, O, F or another H. Only the atoms whose positions are listed move: the added and the reacting groups, some other groups whose bond to H the step stretches, shortens or turns, and some of the atoms that hold them. The others are held in place, and atoms that a translation of the slab relates share their constants.", "bands": "A band gathers nearby modes with one assignment, and gives their summed intensity and their mean wavenumber, weighted by the intensities of r²SCAN+rVV10's modes. Another method's modes, and those with every moving H replaced by D, are matched by overlap, and left out where that is poor. Modes under 300 cm⁻¹ aren't given, nor the slab's own, nor most that are dark because like groups move out of phase. A band's coupling is the kinetic energy that the held neighbours would have as free masses, as a share of its own. It's stated from 4%, where the band is less sure, and the band is left out from 8%, or from 30% for a ligand's own motion. Some that are given still lie among the slab's own phonons, and would mix with them.", "assignments": "Our code makes the assignments, by each bond's share of the potential energy and the bends' kinetic energies. Shares are rough for bends, and for bonds in a ring or a bridge, so a name with a share under half is unsure too. “On” lists a group's bonded neighbours, and a dash says nothing of a bond's order. Symmetric and antisymmetric compare a bridge's bonds to like atoms, and otherwise the like bonds of the atom that is named first. A skeletal bend changes the directions of the named atom's bonds to heavy atoms. Its share is scaled down above 1100 cm⁻¹, where such motion is mostly recoil. A group is called hydrogen-bonded if its H points towards a C, N, O or F within 2.2 Å, and weakly so within 2.6 Å. Those limits are 2.3 and 2.9 Å for a heavier chalcogen or halogen, and 1.8 and 2.05 Å for a hydride. A force constant is the Cartesian one between the bond's two atoms, along the bond, and not a valence one.", "intensities": "An intensity is the usual double-harmonic one, per mole of cells, for only the named directions of the field. The normal one is from the slope of the whole cell's dipole, so it includes the slab's screening, and is that for a field in the vacuum. That slope is found from the forces in fields of ±0.1 V/Å in PBEsol, and otherwise from the displacements. The in-plane one sums both directions, from PBEsol's Born charges by perturbation theory, with no dipole correction. These are rough on so few k-points, and what their sum misses zero by is taken off the slab's own heavy atoms.", "anharmonicity": "“With anharmonicity” is an estimate for stretches of H, which takes each bond as a Morse oscillator whose exponent is from DFT's forces at ±0.06 Å, with one exponent for all of a carbon's H. It's rough for hydrogen-bonded groups."}, "known_errors": ["Against 27 measured bands of groups on oxides and nitrides, mostly as powders or films, r²SCAN+rVV10's wavenumbers (with anharmonicity for stretches of H, and otherwise harmonic) are a median 1.5% off, or 27 cm⁻¹, with 11 too high. 25 are within 6%, and the worst is 9% off. Of 24 differences of 20 cm⁻¹ or more between like bands, 19 have the right sign, and their median error is 60%. 2 more measured bands couldn't be matched with a calculated one. 1 hadn't finished, and couldn't turn the verdict. That missed our marks, which were a median of 2.5%, nine in ten within 6%, four signs in five, and differences to 50%.", "Intensities weren't checked on surfaces. In 21 measured bands of 8 small gases, r²SCAN+rVV10's are a median 18% off, and lie between 0.7 and 1.6 times the measured ones, which are themselves unsure by 10 to 20%.", "On 10 structures, letting one more shell of atoms move moved the bands above 1200 cm⁻¹ by a median of under 0.1% (at most 0.9%), and moved or split the lower ones by a median 0.7% (at most 7.4%). The former's intensities of over 10 km/mol changed by a median of under 1% (at most 87%).", "On 10 structures, a cutoff of 800 eV with finer grids (or on a metal a finer k-mesh and semicore shells) moved the bands above 1200 cm⁻¹ by a median 0.4% (at most 0.9%), and moved or split the lower ones by a median 0.2% (at most 2.1%). The former's intensities of over 10 km/mol changed by a median 3% (at most 25%).", "Wavenumbers are unscaled, and are for this one structure at rest, with its periodic images moving in phase. Overtones, Fermi resonances, line widths, temperature, other conformers and sites, and coupling to groups that are held are all left out."], "before_the_step": {"moving_atoms": "Ga₂SiC₄H₁₇NO₆", "modes_given": "58 of 93", "bands": [{"assignment": "O–H stretch of OH on Ga and In", "at": "O82", "modes": 1, "harmonic_per_cm": {"r²SCAN+rVV10": 3811, "rev-vdW-DF2": 3668, "PBEsol": 3699}, "with_anharmonicity_per_cm": 3624, "harmonic_with_D_per_cm": 2775, "bond_Å": {"r²SCAN+rVV10": 0.962, "rev-vdW-DF2": 0.973, "PBEsol": 0.973}, "force_constant_eV_per_Å2": 50.0}, {"assignment": "O–H stretch of OH on Ga", "at": "O97", "modes": 1, "harmonic_per_cm": {"r²SCAN+rVV10": 3796, "rev-vdW-DF2": 3662, "PBEsol": 3701}, "with_anharmonicity_per_cm": 3610, "harmonic_with_D_per_cm": 2763, "bond_Å": {"r²SCAN+rVV10": 0.963, "rev-vdW-DF2": 0.974, "PBEsol": 0.973}, "force_constant_eV_per_Å2": 49.8}, {"assignment": "O–H stretch of hydrogen-bonded OH on two Zn", "at": "O61", "modes": 1, "harmonic_per_cm": {"r²SCAN+rVV10": 3651, "rev-vdW-DF2": 3451, "PBEsol": 3409}, "with_anharmonicity_per_cm": 3451, "harmonic_with_D_per_cm": 2658, "bond_Å": {"r²SCAN+rVV10": 0.971, "rev-vdW-DF2": 0.985, "PBEsol": 0.989}, "force_constant_eV_per_Å2": 45.8, "hydrogen_bond": "2.19 Å from H to O"}, {"assignment": "O–H stretch of hydrogen-bonded OH on Ga and In", "at": "O102", "modes": 1, "harmonic_per_cm": {"r²SCAN+rVV10": 3412, "rev-vdW-DF2": 3257, "PBEsol": 3193}, "with_anharmonicity_per_cm": 3165, "harmonic_with_D_per_cm": 2489, "bond_Å": {"r²SCAN+rVV10": 0.981, "rev-vdW-DF2": 0.994, "PBEsol": 0.999}, "force_constant_eV_per_Å2": 41.0, "hydrogen_bond": "1.84 Å from H to O"}, {"assignment": "O–H stretch of hydrogen-bonded OH on Ga and In", "at": "O76", "modes": 1, "harmonic_per_cm": {"r²SCAN+rVV10": 3249, "rev-vdW-DF2": 3100, "PBEsol": 2989}, "with_anharmonicity_per_cm": 2969, "harmonic_with_D_per_cm": 2371, "bond_Å": {"r²SCAN+rVV10": 0.989, "rev-vdW-DF2": 1.002, "PBEsol": 1.01}, "force_constant_eV_per_Å2": 37.3, "hydrogen_bond": "1.96 Å from H to N"}, {"assignment": "antisymmetric C–H stretch of CH₃ on C", "at": "C108 C112", "modes": 4, "harmonic_per_cm": {"r²SCAN+rVV10": 3096, "rev-vdW-DF2": 3009, "PBEsol": 3032}, "range_per_cm": [3089, 3111], "with_anharmonicity_per_cm": 2968, "harmonic_with_D_per_cm": 2293, "normal_intensity_km_per_mol": {"r²SCAN+rVV10": 40, "rev-vdW-DF2": 37, "PBEsol": 28}, "in_plane_intensity_km_per_mol": {"PBEsol": 44}, "bond_Å": {"r²SCAN+rVV10": 1.093, "rev-vdW-DF2": 1.102, "PBEsol": 1.103}, "force_constant_eV_per_Å2": 29.8}, {"assignment": "antisymmetric C–H stretch of CH₂ on C and N", "at": "C109 C111", "modes": 2, "harmonic_per_cm": {"r²SCAN+rVV10": 3040, "rev-vdW-DF2": 2954, "PBEsol": 2969}, "with_anharmonicity_per_cm": 2910, "harmonic_with_D_per_cm": 2253, "normal_intensity_km_per_mol": {"r²SCAN+rVV10": 1.7, "rev-vdW-DF2": 1.1, "PBEsol": 5.4}, "in_plane_intensity_km_per_mol": {"PBEsol": 18}, "bond_Å": {"r²SCAN+rVV10": 1.096, "rev-vdW-DF2": 1.105, "PBEsol": 1.107}, "force_constant_eV_per_Å2": 28.9}, {"assignment": "symmetric C–H stretch of CH₃ on C", "at": "C108 C112", "modes": 2, "harmonic_per_cm": {"r²SCAN+rVV10": 3017, "rev-vdW-DF2": 2939, "PBEsol": 2951}, "with_anharmonicity_per_cm": 2890, "harmonic_with_D_per_cm": 2167, "normal_intensity_km_per_mol": {"r²SCAN+rVV10": 9.6, "rev-vdW-DF2": 9.3, "PBEsol": 10}, "in_plane_intensity_km_per_mol": {"PBEsol": 19}, "bond_Å": {"r²SCAN+rVV10": 1.093, "rev-vdW-DF2": 1.102, "PBEsol": 1.103}, "force_constant_eV_per_Å2": 29.8}, {"assignment": "symmetric C–H stretch of CH₂ on C and N", "at": "C109 C111", "modes": 2, "harmonic_per_cm": {"r²SCAN+rVV10": 2987, "rev-vdW-DF2": 2906, "PBEsol": 2916}, "range_per_cm": [2984, 3004], "by_field_per_cm": {"normal": 2984, "in_plane": 2993}, "with_anharmonicity_per_cm": 2857, "harmonic_with_D_per_cm": 2177, "normal_intensity_km_per_mol": {"r²SCAN+rVV10": 28, "rev-vdW-DF2": 27, "PBEsol": 41}, "in_plane_intensity_km_per_mol": {"PBEsol": 47}, "bond_Å": {"r²SCAN+rVV10": 1.097, "rev-vdW-DF2": 1.106, "PBEsol": 1.108}, "force_constant_eV_per_Å2": 28.4}, {"assignment": "Si–H stretch of SiH₂ on N and O", "at": "Si105", "modes": 1, "harmonic_per_cm": {"r²SCAN+rVV10": 2195, "rev-vdW-DF2": 2131, "PBEsol": 2134}, "with_anharmonicity_per_cm": 2117, "harmonic_with_D_per_cm": 1579, "normal_intensity_km_per_mol": {"r²SCAN+rVV10": 0.9, "rev-vdW-DF2": 0.9, "PBEsol": 1.0}, "in_plane_intensity_km_per_mol": {"PBEsol": 120}, "bond_Å": {"r²SCAN+rVV10": 1.485, "rev-vdW-DF2": 1.496, "PBEsol": 1.499}, "force_constant_eV_per_Å2": 15.9}, {"assignment": "Si–H stretch of SiH₂ on N and O", "at": "Si105", "modes": 1, "harmonic_per_cm": {"r²SCAN+rVV10": 2127, "rev-vdW-DF2": 2067, "PBEsol": 2052}, "with_anharmonicity_per_cm": 2048, "harmonic_with_D_per_cm": 1527, "normal_intensity_km_per_mol": {"r²SCAN+rVV10": 46, "rev-vdW-DF2": 40, "PBEsol": 39}, "in_plane_intensity_km_per_mol": {"PBEsol": 19}, "bond_Å": {"r²SCAN+rVV10": 1.497, "rev-vdW-DF2": 1.507, "PBEsol": 1.513}, "force_constant_eV_per_Å2": 14.5}, {"assignment": "scissor of CH₂ on C and N", "at": "C109 C111", "share_percent": 62, "mixed_with": "antisymmetric deformation of CH₃ on C (35%)", "modes": 2, "harmonic_per_cm": {"r²SCAN+rVV10": 1492, "rev-vdW-DF2": 1451, "PBEsol": 1425}, "range_per_cm": [1471, 1493], "harmonic_with_D_per_cm": 1084, "normal_intensity_km_per_mol": {"r²SCAN+rVV10": 4.3, "rev-vdW-DF2": 6.8, "PBEsol": 9.1}, "in_plane_intensity_km_per_mol": {"PBEsol": 20}}, {"assignment": "antisymmetric deformation of CH₃ on C", "at": "C108 C112", "share_percent": 77, "mixed_with": "scissor of CH₂ on C and N (19%)", "modes": 4, "harmonic_per_cm": {"r²SCAN+rVV10": 1476, "rev-vdW-DF2": 1433, "PBEsol": 1411}, "range_per_cm": [1464, 1503], "harmonic_with_D_per_cm": 1064, "normal_intensity_km_per_mol": {"r²SCAN+rVV10": 6.9, "rev-vdW-DF2": 4.3, "PBEsol": 5.3}, "in_plane_intensity_km_per_mol": {"PBEsol": 18}}, {"assignment": "wag of CH₂ on C and N", "at": "C109 C111", "share_percent": 63, "mixed_with": "umbrella of CH₃ on C (19%)", "modes": 2, "harmonic_per_cm": {"r²SCAN+rVV10": 1397, "rev-vdW-DF2": 1358, "PBEsol": 1341}, "range_per_cm": [1368, 1399], "harmonic_with_D_per_cm": 1215, "normal_intensity_km_per_mol": {"r²SCAN+rVV10": 8.6, "rev-vdW-DF2": 6.7, "PBEsol": 9.7}, "in_plane_intensity_km_per_mol": {"PBEsol": 30}}, {"assignment": "umbrella of CH₃ on C", "at": "C108 C112", "share_percent": 79, "mixed_with": "wag of CH₂ on C and N (15%)", "modes": 2, "harmonic_per_cm": {"r²SCAN+rVV10": 1391, "rev-vdW-DF2": 1357, "PBEsol": 1335}, "range_per_cm": [1384, 1391], "normal_intensity_km_per_mol": {"r²SCAN+rVV10": 0.7, "rev-vdW-DF2": 1.9, "PBEsol": 1.3}, "in_plane_intensity_km_per_mol": {"PBEsol": 23}}, {"assignment": "twist of CH₂ on C and N", "at": "C109 C111", "share_percent": 53, "mixed_with": "wag of CH₂ on C and N (29%)", "modes": 1, "harmonic_per_cm": {"r²SCAN+rVV10": 1359, "rev-vdW-DF2": 1316, "PBEsol": 1300}, "normal_intensity_km_per_mol": {"r²SCAN+rVV10": 0.1, "rev-vdW-DF2": 0.2, "PBEsol": 0.0}, "in_plane_intensity_km_per_mol": {"PBEsol": 0.4}}, {"assignment": "twist of CH₂ on C and N", "at": "C109 C111", "share_percent": 77, "mixed_with": "rock of CH₃ on C (17%)", "modes": 1, "harmonic_per_cm": {"r²SCAN+rVV10": 1318, "rev-vdW-DF2": 1277, "PBEsol": 1260}, "normal_intensity_km_per_mol": {"r²SCAN+rVV10": 2.9, "rev-vdW-DF2": 3.1, "PBEsol": 3.4}, "in_plane_intensity_km_per_mol": {"PBEsol": 7.5}}, {"assignment": "rock of CH₂ on C and N", "at": "C109 C111", "share_percent": 37, "mixed_with": "rock of CH₃ on C (36%)", "modes": 1, "harmonic_per_cm": {"r²SCAN+rVV10": 1223, "rev-vdW-DF2": 1187, "PBEsol": 1181}, "normal_intensity_km_per_mol": {"r²SCAN+rVV10": 2.7, "rev-vdW-DF2": 1.9, "PBEsol": 1.9}, "in_plane_intensity_km_per_mol": {"PBEsol": 89}}, {"assignment": "antisymmetric N–C stretch of CH₂ on C and N", "at": "C109 C111", "share_percent": 38, "mixed_with": "rock of CH₃ on C (18%)", "modes": 1, "harmonic_per_cm": {"r²SCAN+rVV10": 1180, "rev-vdW-DF2": 1152, "PBEsol": 1165}, "normal_intensity_km_per_mol": {"r²SCAN+rVV10": 15, "rev-vdW-DF2": 6.0, "PBEsol": 1.1}, "in_plane_intensity_km_per_mol": {"PBEsol": 39}, "bond_Å": {"r²SCAN+rVV10": 1.472, "rev-vdW-DF2": 1.478, "PBEsol": 1.47}, "force_constant_eV_per_Å2": 17.4}, {"assignment": "bend of OH on Ga and In", "at": "O76", "share_percent": 60, "modes": 1, "harmonic_per_cm": {"r²SCAN+rVV10": 1164, "rev-vdW-DF2": 1140, "PBEsol": 1156}}, {"assignment": "rock of CH₃ on C", "at": "C108 C112", "share_percent": 45, "mixed_with": "rock of CH₂ on C and N (22%)", "modes": 1, "harmonic_per_cm": {"r²SCAN+rVV10": 1131, "rev-vdW-DF2": 1096, "PBEsol": 1085}, "normal_intensity_km_per_mol": {"r²SCAN+rVV10": 3.9, "rev-vdW-DF2": 3.0, "PBEsol": 1.0}, "in_plane_intensity_km_per_mol": {"PBEsol": 5.1}}, {"assignment": "rock of CH₃ on C", "at": "C108 C112", "share_percent": 53, "mixed_with": "C–C stretch of CH₃ on C (24%)", "modes": 1, "harmonic_per_cm": {"r²SCAN+rVV10": 1095, "rev-vdW-DF2": 1064, "PBEsol": 1063}, "harmonic_with_D_per_cm": 917, "normal_intensity_km_per_mol": {"r²SCAN+rVV10": 0.3, "rev-vdW-DF2": 0.3, "PBEsol": 0.5}, "in_plane_intensity_km_per_mol": {"PBEsol": 0.0}}, {"assignment": "C–C stretch of CH₃ on C", "at": "C108 C112", "share_percent": 48, "mixed_with": "rock of CH₃ on C (18%); antisymmetric N–C stretch of CH₂ on C and N (15%)", "modes": 1, "harmonic_per_cm": {"r²SCAN+rVV10": 1071, "rev-vdW-DF2": 1045, "PBEsol": 1053}, "normal_intensity_km_per_mol": {"r²SCAN+rVV10": 2.1, "rev-vdW-DF2": 1.9, "PBEsol": 0.1}, "in_plane_intensity_km_per_mol": {"PBEsol": 8.4}, "bond_Å": {"r²SCAN+rVV10": 1.521, "rev-vdW-DF2": 1.526, "PBEsol": 1.519}, "force_constant_eV_per_Å2": 18.3}, {"assignment": "symmetric N–C stretch of CH₂ on C and N", "at": "C109 C111", "share_percent": 31, "mixed_with": "C–C stretch of CH₃ on C (19%); rock of CH₃ on C (17%)", "modes": 1, "harmonic_per_cm": {"r²SCAN+rVV10": 1039, "rev-vdW-DF2": 1011, "PBEsol": 1016}, "normal_intensity_km_per_mol": {"r²SCAN+rVV10": 22, "rev-vdW-DF2": 10, "PBEsol": 13}, "in_plane_intensity_km_per_mol": {"PBEsol": 32}, "bond_Å": {"r²SCAN+rVV10": 1.472, "rev-vdW-DF2": 1.478, "PBEsol": 1.47}, "force_constant_eV_per_Å2": 17.3}, {"assignment": "bend of OH on Ga and In", "at": "O102", "share_percent": 79, "modes": 1, "harmonic_per_cm": {"r²SCAN+rVV10": 1033, "rev-vdW-DF2": 1026, "PBEsol": 1045}, "harmonic_with_D_per_cm": 767, "normal_intensity_km_per_mol": {"r²SCAN+rVV10": 1.3, "rev-vdW-DF2": 8.1, "PBEsol": 6.5}}, {"assignment": "Si–O stretch of O on Ga and Si", "at": "O66", "share_percent": 58, "modes": 1, "harmonic_per_cm": {"r²SCAN+rVV10": 977, "rev-vdW-DF2": 936, "PBEsol": 947}, "harmonic_with_D_per_cm": 961, "bond_Å": {"r²SCAN+rVV10": 1.621, "rev-vdW-DF2": 1.639, "PBEsol": 1.633}, "force_constant_eV_per_Å2": 27.9}, {"assignment": "wag of SiH₂ on N and O", "at": "Si105", "share_percent": 48, "mixed_with": "scissor of SiH₂ on N and O (43%)", "modes": 1, "harmonic_per_cm": {"r²SCAN+rVV10": 960, "rev-vdW-DF2": 925, "PBEsol": 909}, "harmonic_with_D_per_cm": 708, "normal_intensity_km_per_mol": {"r²SCAN+rVV10": 0.0, "rev-vdW-DF2": 0.3, "PBEsol": 0.0}}, {"assignment": "C–C stretch of CH₃ on C", "at": "C108 C112", "share_percent": 25, "modes": 2, "harmonic_per_cm": {"r²SCAN+rVV10": 937, "rev-vdW-DF2": 904, "PBEsol": 906}, "range_per_cm": [929, 939], "by_field_per_cm": {"normal": 933, "in_plane": 938}, "normal_intensity_km_per_mol": {"r²SCAN+rVV10": 20, "rev-vdW-DF2": 19, "PBEsol": 0.5}, "in_plane_intensity_km_per_mol": {"PBEsol": 430}, "bond_Å": {"r²SCAN+rVV10": 1.521, "rev-vdW-DF2": 1.526, "PBEsol": 1.519}, "force_constant_eV_per_Å2": 18.3}, {"assignment": "scissor of SiH₂ on N and O", "at": "Si105", "share_percent": 17, "mixed_with": "C–C stretch of CH₃ on C (16%)", "modes": 1, "harmonic_per_cm": {"r²SCAN+rVV10": 924, "rev-vdW-DF2": 889}}, {"assignment": "bend of OH on two Zn", "at": "O61", "share_percent": 71, "mixed_with": "bend of OH on Ga (24%)", "modes": 1, "harmonic_per_cm": {"r²SCAN+rVV10": 883, "rev-vdW-DF2": 911, "PBEsol": 929}, "harmonic_with_D_per_cm": 657}, {"assignment": "twist of SiH₂ on N and O", "at": "Si105", "share_percent": 74, "modes": 1, "harmonic_per_cm": {"r²SCAN+rVV10": 840, "rev-vdW-DF2": 809, "PBEsol": 797}, "normal_intensity_km_per_mol": {"r²SCAN+rVV10": 0.8, "rev-vdW-DF2": 0.8, "PBEsol": 5.6}}, {"assignment": "bend of OH on Ga", "at": "O97", "share_percent": 74, "mixed_with": "bend of OH on two Zn (24%)", "modes": 1, "harmonic_per_cm": {"r²SCAN+rVV10": 826, "rev-vdW-DF2": 829, "PBEsol": 830}}, {"assignment": "bend of OH on Ga and In", "at": "O82", "modes": 1, "harmonic_per_cm": {"r²SCAN+rVV10": 812, "rev-vdW-DF2": 795, "PBEsol": 795}, "harmonic_with_D_per_cm": 634}, {"assignment": "rock of CH₂ on C and N", "at": "C109 C111", "share_percent": 44, "mixed_with": "rock of CH₃ on C (39%)", "modes": 2, "harmonic_per_cm": {"r²SCAN+rVV10": 805, "rev-vdW-DF2": 776, "PBEsol": 766}, "range_per_cm": [791, 807], "harmonic_with_D_per_cm": 598, "normal_intensity_km_per_mol": {"r²SCAN+rVV10": 1.9, "rev-vdW-DF2": 0.8, "PBEsol": 3.9}, "in_plane_intensity_km_per_mol": {"PBEsol": 17}}, {"assignment": "bend of OH on Ga and In", "at": "O76 O102", "share_percent": 71, "mixed_with": "bend of OH on two Zn (18%)", "modes": 2, "harmonic_per_cm": {"r²SCAN+rVV10": 760, "rev-vdW-DF2": 759, "PBEsol": 787}, "range_per_cm": [742, 771], "by_field_per_cm": {"normal": 753, "in_plane": 762}}, {"assignment": "rock of SiH₂ on N and O", "at": "Si105", "share_percent": 56, "modes": 1, "harmonic_per_cm": {"r²SCAN+rVV10": 709, "rev-vdW-DF2": 681, "PBEsol": 671}}, {"assignment": "bend of OH on two Zn", "at": "O61", "share_percent": 59, "mixed_with": "bend of OH on Ga and In (31%)", "modes": 1, "harmonic_per_cm": {"r²SCAN+rVV10": 702, "rev-vdW-DF2": 719, "PBEsol": 732}, "harmonic_with_D_per_cm": 517, "normal_intensity_km_per_mol": {"r²SCAN+rVV10": 0.9, "rev-vdW-DF2": 0.0, "PBEsol": 0.1}}, {"assignment": "symmetric N–C stretch of CH₂ on C and N", "at": "C109 C111", "share_percent": 38, "mixed_with": "N–Si stretch of SiH₂ on N and O (29%); rock of CH₃ on C (17%)", "modes": 1, "harmonic_per_cm": {"r²SCAN+rVV10": 662, "rev-vdW-DF2": 642, "PBEsol": 645}, "normal_intensity_km_per_mol": {"r²SCAN+rVV10": 0.4, "rev-vdW-DF2": 0.3, "PBEsol": 0.0}, "in_plane_intensity_km_per_mol": {"PBEsol": 0.9}, "bond_Å": {"r²SCAN+rVV10": 1.472, "rev-vdW-DF2": 1.478, "PBEsol": 1.47}, "force_constant_eV_per_Å2": 17.3}, {"assignment": "Ga–O stretch of OH on Ga", "at": "O97", "modes": 1, "harmonic_per_cm": {"r²SCAN+rVV10": 619, "rev-vdW-DF2": 584, "PBEsol": 587}, "bond_Å": {"r²SCAN+rVV10": 1.825, "rev-vdW-DF2": 1.841, "PBEsol": 1.832}, "force_constant_eV_per_Å2": 16.2}, {"assignment": "Ga–O stretch of O on Ga and Si", "at": "O66", "share_percent": 59, "modes": 1, "harmonic_per_cm": {"r²SCAN+rVV10": 591, "rev-vdW-DF2": 567, "PBEsol": 566}, "bond_Å": {"r²SCAN+rVV10": 1.807, "rev-vdW-DF2": 1.817, "PBEsol": 1.809}, "force_constant_eV_per_Å2": 16.6}, {"assignment": "skeletal bend at N on two C and Si", "at": "N110", "share_percent": 65, "modes": 1, "harmonic_per_cm": {"r²SCAN+rVV10": 496, "rev-vdW-DF2": 483, "PBEsol": 484}, "harmonic_with_D_per_cm": 445, "normal_intensity_km_per_mol": {"r²SCAN+rVV10": 0.2, "rev-vdW-DF2": 0.9, "PBEsol": 0.2}}, {"assignment": "skeletal bend at N on two C and Si", "at": "N110", "share_percent": 21, "mixed_with": "skeletal bend at SiH₂ on N and O (21%); N–Si stretch of SiH₂ on N and O (16%)", "modes": 1, "harmonic_per_cm": {"r²SCAN+rVV10": 415, "rev-vdW-DF2": 401, "PBEsol": 396}, "harmonic_with_D_per_cm": 370, "normal_intensity_km_per_mol": {"r²SCAN+rVV10": 0.4, "rev-vdW-DF2": 0.0, "PBEsol": 0.1}}, {"assignment": "skeletal bend at N on two C and Si", "at": "N110", "share_percent": 29, "mixed_with": "torsion of CH₃ on C (21%); skeletal bend at CH₂ on C and N (16%)", "modes": 1, "harmonic_per_cm": {"r²SCAN+rVV10": 309, "rev-vdW-DF2": 301, "PBEsol": 293}, "harmonic_with_D_per_cm": 260, "normal_intensity_km_per_mol": {"r²SCAN+rVV10": 0.0, "rev-vdW-DF2": 0.6, "PBEsol": 0.0}}], "strongest_left_out_for_their_coupling": ["Ga–O stretch of OH on Ga and In", "bend of OH on Ga and In", "Zn–O stretch of OH on two Zn", "In–O stretch of OH on Ga and In", "symmetric Zn–O stretch of OH on two Zn"], "agreement": "rev-vdW-DF2's wavenumbers lie a mean 2.8% below r²SCAN+rVV10's, and it agrees on the order of 158 of 160 pairs of bands 20 to 200 cm⁻¹ apart. PBEsol's wavenumbers lie a mean 2.9% below r²SCAN+rVV10's, and it agrees on the order of 144 of 148 pairs of bands 20 to 200 cm⁻¹ apart."}, "after_the_step": {"moving_atoms": "Ga₂SiH₈O₇", "modes_given": "26 of 54", "bands": [{"assignment": "O–H stretch of OH on Ga and In", "at": "O82", "modes": 1, "harmonic_per_cm": {"r²SCAN+rVV10": 3807, "rev-vdW-DF2": 3670, "PBEsol": 3702}, "with_anharmonicity_per_cm": 3620, "harmonic_with_D_per_cm": 2772, "bond_Å": {"r²SCAN+rVV10": 0.962, "rev-vdW-DF2": 0.973, "PBEsol": 0.973}, "force_constant_eV_per_Å2": 49.9}, {"assignment": "O–H stretch of OH on Ga", "at": "O97", "modes": 1, "harmonic_per_cm": {"r²SCAN+rVV10": 3798, "rev-vdW-DF2": 3670, "PBEsol": 3704}, "with_anharmonicity_per_cm": 3612, "harmonic_with_D_per_cm": 2765, "bond_Å": {"r²SCAN+rVV10": 0.963, "rev-vdW-DF2": 0.973, "PBEsol": 0.972}, "force_constant_eV_per_Å2": 49.8}, {"assignment": "O–H stretch of weakly hydrogen-bonded OH on Ga and In", "at": "O76", "modes": 1, "harmonic_per_cm": {"r²SCAN+rVV10": 3697, "rev-vdW-DF2": 3555, "PBEsol": 3553}, "with_anharmonicity_per_cm": 3497, "harmonic_with_D_per_cm": 2692, "bond_Å": {"r²SCAN+rVV10": 0.967, "rev-vdW-DF2": 0.979, "PBEsol": 0.98}, "force_constant_eV_per_Å2": 47.0, "hydrogen_bond": "1.97 Å from H to H"}, {"assignment": "O–H stretch of hydrogen-bonded OH on two Zn", "at": "O61", "modes": 1, "harmonic_per_cm": {"r²SCAN+rVV10": 3652, "rev-vdW-DF2": 3493, "PBEsol": 3430}, "with_anharmonicity_per_cm": 3448, "harmonic_with_D_per_cm": 2660, "bond_Å": {"r²SCAN+rVV10": 0.97, "rev-vdW-DF2": 0.983, "PBEsol": 0.987}, "force_constant_eV_per_Å2": 46.1, "hydrogen_bond": "2.07 Å from H to O"}, {"assignment": "O–H stretch of hydrogen-bonded OH on Ga and In", "at": "O102", "modes": 1, "harmonic_per_cm": {"r²SCAN+rVV10": 3220, "rev-vdW-DF2": 3063, "PBEsol": 2923}, "with_anharmonicity_per_cm": 2934, "harmonic_with_D_per_cm": 2352, "bond_Å": {"r²SCAN+rVV10": 0.99, "rev-vdW-DF2": 1.004, "PBEsol": 1.013}, "force_constant_eV_per_Å2": 36.9, "hydrogen_bond": "1.73 Å from H to O"}, {"assignment": "O–H stretch of hydrogen-bonded OH on Si", "at": "O123", "modes": 1, "harmonic_per_cm": {"r²SCAN+rVV10": 3065, "rev-vdW-DF2": 2950, "PBEsol": 2708}, "with_anharmonicity_per_cm": 2751, "harmonic_with_D_per_cm": 2240, "bond_Å": {"r²SCAN+rVV10": 0.998, "rev-vdW-DF2": 1.01, "PBEsol": 1.027}, "force_constant_eV_per_Å2": 33.3, "hydrogen_bond": "1.61 Å from H to O"}, {"assignment": "symmetric Si–H stretch of SiH₂ on two O", "at": "Si105", "modes": 1, "harmonic_per_cm": {"r²SCAN+rVV10": 2154, "rev-vdW-DF2": 2091, "PBEsol": 2074}, "with_anharmonicity_per_cm": 2075, "harmonic_with_D_per_cm": 1544, "normal_intensity_km_per_mol": {"r²SCAN+rVV10": 2.4, "rev-vdW-DF2": 2.1, "PBEsol": 6.4}, "in_plane_intensity_km_per_mol": {"PBEsol": 380}, "bond_Å": {"r²SCAN+rVV10": 1.493, "rev-vdW-DF2": 1.503, "PBEsol": 1.51}, "force_constant_eV_per_Å2": 15.0}, {"assignment": "antisymmetric Si–H stretch of SiH₂ on two O", "at": "Si105", "modes": 1, "harmonic_per_cm": {"r²SCAN+rVV10": 2117, "rev-vdW-DF2": 2059, "PBEsol": 2030}, "with_anharmonicity_per_cm": 2039, "harmonic_with_D_per_cm": 1525, "normal_intensity_km_per_mol": {"r²SCAN+rVV10": 69, "rev-vdW-DF2": 57, "PBEsol": 59}, "in_plane_intensity_km_per_mol": {"PBEsol": 46}, "bond_Å": {"r²SCAN+rVV10": 1.498, "rev-vdW-DF2": 1.507, "PBEsol": 1.515}, "force_constant_eV_per_Å2": 14.6}, {"assignment": "bend of OH on Si", "at": "O123", "modes": 1, "harmonic_per_cm": {"r²SCAN+rVV10": 1210, "rev-vdW-DF2": 1183, "PBEsol": 1244}, "harmonic_with_D_per_cm": 879}, {"assignment": "bend of OH on Ga and In", "at": "O102", "modes": 1, "harmonic_per_cm": {"r²SCAN+rVV10": 1100, "rev-vdW-DF2": 1098, "PBEsol": 1127}, "harmonic_with_D_per_cm": 809}, {"assignment": "scissor of SiH₂ on two O", "at": "Si105", "share_percent": 72, "mixed_with": "bend of OH on Ga and In (21%)", "modes": 1, "harmonic_per_cm": {"r²SCAN+rVV10": 1031, "rev-vdW-DF2": 996, "PBEsol": 987}, "harmonic_with_D_per_cm": 753}, {"assignment": "Si–O stretch of O on Ga and Si", "at": "O66", "share_percent": 70, "modes": 1, "harmonic_per_cm": {"r²SCAN+rVV10": 1012, "rev-vdW-DF2": 962, "PBEsol": 977}, "harmonic_with_D_per_cm": 1008, "bond_Å": {"r²SCAN+rVV10": 1.618, "rev-vdW-DF2": 1.637, "PBEsol": 1.632}, "force_constant_eV_per_Å2": 28.2}, {"assignment": "bend of OH on Ga and In", "at": "O76", "share_percent": 63, "mixed_with": "scissor of SiH₂ on two O (21%)", "modes": 1, "harmonic_per_cm": {"r²SCAN+rVV10": 967, "rev-vdW-DF2": 941, "PBEsol": 928}, "harmonic_with_D_per_cm": 718, "normal_intensity_km_per_mol": {"r²SCAN+rVV10": 1.3, "rev-vdW-DF2": 1.8, "PBEsol": 0.0}}, {"assignment": "wag of SiH₂ on two O", "at": "Si105", "share_percent": 63, "modes": 1, "harmonic_per_cm": {"r²SCAN+rVV10": 940, "rev-vdW-DF2": 905}, "harmonic_with_D_per_cm": 688, "normal_intensity_km_per_mol": {"r²SCAN+rVV10": 0.4, "rev-vdW-DF2": 0.5}}, {"assignment": "Si–O stretch of OH on Si", "at": "O123", "share_percent": 36, "mixed_with": "bend of OH on two Zn (19%)", "modes": 1, "harmonic_per_cm": {"r²SCAN+rVV10": 906, "rev-vdW-DF2": 899}, "bond_Å": {"r²SCAN+rVV10": 1.629, "rev-vdW-DF2": 1.644, "PBEsol": 1.64}, "force_constant_eV_per_Å2": 26.7}, {"assignment": "bend of OH on Ga and In", "at": "O102", "share_percent": 29, "mixed_with": "torsion of OH on Si (19%); bend of OH on two Zn (19%)", "modes": 2, "harmonic_per_cm": {"r²SCAN+rVV10": 864, "rev-vdW-DF2": 857}, "range_per_cm": [859, 888], "by_field_per_cm": {"normal": 872, "in_plane": 863}, "harmonic_with_D_per_cm": 647}, {"assignment": "bend of OH on Ga", "at": "O97", "share_percent": 80, "modes": 1, "harmonic_per_cm": {"r²SCAN+rVV10": 837, "rev-vdW-DF2": 825, "PBEsol": 825}}, {"assignment": "bend of OH on Ga and In", "at": "O82", "modes": 1, "harmonic_per_cm": {"r²SCAN+rVV10": 817, "rev-vdW-DF2": 801, "PBEsol": 797}, "harmonic_with_D_per_cm": 638}, {"assignment": "bend of OH on two Zn", "at": "O61", "share_percent": 50, "mixed_with": "twist of SiH₂ on two O (22%); torsion of OH on Si (18%)", "modes": 1, "harmonic_per_cm": {"r²SCAN+rVV10": 798, "rev-vdW-DF2": 781, "PBEsol": 812}, "harmonic_with_D_per_cm": 585}, {"assignment": "rock of SiH₂ on two O", "at": "Si105", "share_percent": 56, "mixed_with": "skeletal bend at SiH₂ on two O (31%)", "modes": 1, "harmonic_per_cm": {"r²SCAN+rVV10": 739, "rev-vdW-DF2": 709, "PBEsol": 704}, "harmonic_with_D_per_cm": 610}, {"assignment": "twist of SiH₂ on two O", "at": "Si105", "share_percent": 60, "mixed_with": "torsion of OH on Si (19%)", "modes": 1, "harmonic_per_cm": {"r²SCAN+rVV10": 732, "rev-vdW-DF2": 725, "PBEsol": 697}, "harmonic_with_D_per_cm": 543, "normal_intensity_km_per_mol": {"r²SCAN+rVV10": 1.2, "rev-vdW-DF2": 4.1, "PBEsol": 11}}, {"assignment": "bend of OH on two Zn", "at": "O61", "share_percent": 71, "mixed_with": "bend of OH on Ga and In (18%)", "modes": 1, "harmonic_per_cm": {"r²SCAN+rVV10": 674, "rev-vdW-DF2": 679, "PBEsol": 729}, "harmonic_with_D_per_cm": 493}, {"assignment": "Ga–O stretch of OH on Ga", "at": "O97", "modes": 1, "harmonic_per_cm": {"r²SCAN+rVV10": 610, "rev-vdW-DF2": 581, "PBEsol": 582}, "harmonic_with_D_per_cm": 577, "bond_Å": {"r²SCAN+rVV10": 1.833, "rev-vdW-DF2": 1.845, "PBEsol": 1.838}, "force_constant_eV_per_Å2": 15.6}, {"assignment": "Ga–O stretch of O on Ga and Si", "at": "O66", "share_percent": 60, "modes": 1, "harmonic_per_cm": {"r²SCAN+rVV10": 533, "rev-vdW-DF2": 518, "PBEsol": 516}, "harmonic_with_D_per_cm": 483, "bond_Å": {"r²SCAN+rVV10": 1.797, "rev-vdW-DF2": 1.809, "PBEsol": 1.799}, "force_constant_eV_per_Å2": 17.3}, {"assignment": "bend of OH on Ga and In", "at": "O76", "modes": 1, "harmonic_per_cm": {"r²SCAN+rVV10": 431, "rev-vdW-DF2": 431, "PBEsol": 439}}], "strongest_left_out_for_their_coupling": ["In–O stretch of OH on Ga and In", "bend of OH on Ga and In", "Ga–O stretch of OH on Ga and In", "torsion of OH on Ga", "antisymmetric Zn–O stretch of OH on two Zn"], "agreement": "rev-vdW-DF2's wavenumbers lie a mean 2.6% below r²SCAN+rVV10's, and it agrees on the order of 71 of 71 pairs of bands 20 to 200 cm⁻¹ apart. PBEsol's wavenumbers lie a mean 2.7% below r²SCAN+rVV10's, and it agrees on the order of 41 of 43 pairs of bands 20 to 200 cm⁻¹ apart.", "positions_Å": "O61 2.86 8.61 14.46; O66 -3.74 5.99 16.33; O76 -7.20 3.11 15.06; Ga81 -2.33 6.38 15.28; O82 0.98 4.30 15.95; Ga83 -3.74 9.27 14.29; O97 -4.57 9.52 15.90; H98 -4.94 10.40 16.00; H99 3.27 8.42 15.32; O102 1.27 6.62 13.54; H103 1.82 7.32 13.97; H104 -7.05 3.80 15.73; Si105 -5.34 6.02 16.04; H106 -5.59 5.64 14.62; H107 -6.01 5.00 16.90; O123 -6.07 7.44 16.37; H124 0.54 4.38 16.80; H125 -5.52 8.26 16.28"}, "difference_spectrum": {"about": "r²SCAN+rVV10's harmonic spectrum of the moving groups alone, after the step less before, for a field along the normal, with Gaussian lines 20 cm⁻¹ wide at half height. These are its largest peaks above 1150 cm⁻¹ that come from the bands given, each as the km/mol of one line of the same height. A band that only shifts makes a loss beside a gain, though one of the two can be too low or too weak to be listed. Gases aren't included. Nor are any groups that were held, whose intensities can change by as much or more, as an adsorbate screens or turns them.", "peaks": [{"per_cm": 3804, "mostly": "O–H stretch of OH on Ga and In"}, {"per_cm": 3697, "mostly": "O–H stretch of weakly hydrogen-bonded OH on Ga and In"}, {"per_cm": 3653, "mostly": "O–H stretch of hydrogen-bonded OH on two Zn"}, {"per_cm": 3412, "mostly": "O–H stretch of hydrogen-bonded OH on Ga and In"}, {"per_cm": 3249, "mostly": "O–H stretch of hydrogen-bonded OH on Ga and In"}, {"per_cm": 3219, "mostly": "O–H stretch of hydrogen-bonded OH on Ga and In"}, {"per_cm": 3094, "loss": 36, "mostly": "antisymmetric C–H stretch of CH₃ on C"}, {"per_cm": 3065, "mostly": "O–H stretch of hydrogen-bonded OH on Si"}, {"per_cm": 2984, "loss": 27, "mostly": "symmetric C–H stretch of CH₂ on C and N"}, {"per_cm": 2133, "loss": 24, "mostly": "Si–H stretch of SiH₂ on N and O"}, {"per_cm": 2114, "mostly": "antisymmetric Si–H stretch of SiH₂ on two O"}, {"per_cm": 1178, "mostly": "antisymmetric N–C stretch of CH₂ on C and N"}], "held_groups": "By PBEsol's forces in fields of ±0.1 V/Å, and with each bond as a local mode, the held bonds' stretches' summed normal intensity goes from 16 to 23 km/mol for 2 O–H."}, "notes": ["One torsion of CH₃ on C before the step is left out, for its numerical noise."], "run_times": ["r²SCAN+rVV10 relaxation in VASP, after a rough warm-up in PBEsol, 2 runs (109 to 122 atoms): 2,225 to 2,968 s each on 32 vCPUs (AMD EPYC, Intel Xeon).", "r²SCAN+rVV10 force constants and dipole derivatives by finite differences in VASP, after a rough warm-up in PBEsol, 20 runs (109 to 122 atoms): 3,013 to 12,645 s each on 32 vCPUs (AMD EPYC, Intel Xeon).", "rev-vdW-DF2 relaxation in VASP, after a rough warm-up in PBEsol, 2 runs (109 to 122 atoms): 2,211 to 3,313 s each on 16 vCPUs (AMD EPYC, Intel Xeon).", "rev-vdW-DF2 force constants and dipole derivatives by finite differences in VASP, after a rough warm-up in PBEsol, 16 runs (109 to 122 atoms): 2,192 to 11,393 s each on 16 vCPUs (AMD EPYC, Intel Xeon).", "PBEsol relaxation in VASP, after a rough warm-up in PBEsol, 2 runs (109 to 122 atoms): 1,772 to 2,556 s each on 16 vCPUs (AMD EPYC, Intel Xeon).", "PBEsol force constants and dipole derivatives by finite differences in VASP, after a rough warm-up in PBEsol, 16 runs (109 to 122 atoms): 1,200 to 7,038 s each on 16 vCPUs (AMD EPYC, Intel Xeon).", "PBEsol Born charges by perturbation theory in VASP, after a rough warm-up in PBEsol, 2 runs (109 to 122 atoms): 4,720 to 5,861 s each on 16 vCPUs (Intel Xeon).", "PBEsol forces in two fields along the normal in VASP, after a rough warm-up in PBEsol, 2 runs (109 to 122 atoms): 628 to 816 s each on 16 vCPUs (Intel Xeon)."]}